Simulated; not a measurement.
{"formula": "KBN2H6", "space_group": "P2_1", "property": "Seebeck coefficient against doping and temperature", "of": {"carriers": "holes"}, "method": {"name": "Boltzmann equation at a constant relaxation time, on r²SCAN's bands with spin–orbit coupling and without rVV10", "program": "The DFT code and BoltzTraP2 26.3.1", "known_error": "In our only tests with gaps over 1 eV in r²SCAN, on three oxides and TiCoSb, whose gaps reach 2.2 eV, it fell short of all 14 measured coefficients, typically by a third."}, "notes": ["BoltzTraP2 interpolated the bands from 257 k-points that symmetry leaves distinct, and misses further points near the edges by about 1 meV.", "Each mass is that of one parabolic band with as many holes and the same conductivity or Seebeck coefficient.", "The values without an axis are for grains of all orientations side by side. In so low a symmetry the axes are the conductivity's principal ones, which are found anew at each doping and temperature.", "While one sign of carrier conducts, the coefficient depends on how the relaxation time changes with energy, and not on its length. The second set of values has scattering in proportion to the density of states, which in doped crystals missed measurements by more, nearly always falling short, and sometimes had the wrong sign.", "Doping only moves the Fermi level in the static crystal's bands, which is crude at 10²¹ per cm³. Phonon drag and polarons are left out, and whether the crystal can be so doped or so heated isn't calculated.", "The remaining notes are on the crystal's structure and ground state.", "The gap in r²SCAN+rVV10 is typically 20 to 30% too narrow, by our tests."], "caution": "Some of these results are doubtful; see the notes after them.", "values": {"net_doping_per_cm3": [1e+18, 1e+19, 1e+20, 1e+21], "seebeck_coefficient_microvolt_per_K": {"300 K": [772, 574, 376, 185], "600 K": [835, 637, 438, 241], "900 K": [861, 663, 464, 265]}, "seebeck_coefficient_with_scattering_by_density_of_states_microvolt_per_K": {"300 K": [727, 529, 334, 160], "600 K": [836, 638, 440, 250], "900 K": [881, 682, 484, 288]}, "seebeck_coefficient_by_axis_microvolt_per_K": {"best conducting": {"300 K": [797, 599, 401, 208], "600 K": [849, 650, 452, 252], "900 K": [864, 665, 466, 265]}, "second": {"300 K": [758, 560, 362, 174], "600 K": [836, 638, 440, 245], "900 K": [875, 677, 479, 281]}, "third": {"300 K": [744, 546, 347, 150], "600 K": [786, 588, 389, 188], "900 K": [810, 611, 412, 212]}}, "conductivity_over_relaxation_time_1e18_per_ohm_m_s": {"300 K": [0.0045, 0.045, 0.45, 4.2], "600 K": [0.0038, 0.038, 0.38, 3.7], "900 K": [0.0035, 0.035, 0.35, 3.4]}, "conductivity_over_relaxation_time_by_axis_1e18_per_ohm_m_s": {"best conducting": {"300 K": [0.0058, 0.058, 0.58, 5.9], "600 K": [0.0058, 0.058, 0.58, 5.8], "900 K": [0.0055, 0.055, 0.55, 5.4]}, "second": {"300 K": [0.0049, 0.049, 0.49, 4.4], "600 K": [0.0039, 0.039, 0.39, 3.8], "900 K": [0.0037, 0.037, 0.37, 3.7]}, "third": {"300 K": [0.0028, 0.028, 0.28, 2.4], "600 K": [0.0018, 0.018, 0.17, 1.6], "900 K": [0.0013, 0.013, 0.13, 1.1]}}, "fermi_level_below_the_valence_band_top_eV": {"300 K": [-0.17, -0.11, -0.05, 0.02], "600 K": [-0.39, -0.27, -0.15, -0.03], "900 K": [-0.63, -0.45, -0.27, -0.08]}, "conductivity_mass_in_electron_masses": {"300 K": [6.3, 6.3, 6.3, 6.6], "600 K": [7.3, 7.3, 7.4, 7.6], "900 K": [8.1, 8.1, 8.1, 8.2]}, "seebeck_mass_in_electron_masses": {"300 K": [8.6, 8.6, 8.6, 8.4], "600 K": [7.0, 7.0, 7.0, 6.8], "900 K": [5.7, 5.7, 5.7, 5.5]}, "highest_power_factor_over_relaxation_time_1e10_W_per_m_K2_s": {"300 K": 15, "600 K": 22, "900 K": 24}, "doping_at_that_power_factor_per_cm3": {"300 K": 1e+21, "600 K": 1e+21, "900 K": 1e+21}, "seebeck_coefficient_at_that_power_factor_microvolt_per_K": {"300 K": 185, "600 K": 241, "900 K": 265}, "gap_of_these_bands_eV": 5.05}, "structure": {"cell": {"a": 5.607, "b": 6.34, "c": 5.451, "beta": 109.53}, "sites": [["K", "2a", 0.23, 0, 0.1297], ["B", "2a", 0.3913, 0.5028, 0.2089], ["N", "2a", 0.0598, 0.6345, 0.3695], ["N", "2a", 0.1866, 0.446, 0.3259], ["H", "2a", 0.1036, 0.0911, 0.6015], ["H", "2a", 0.1679, 0.7065, 0.5377], ["H", "2a", 0.26, 0.3681, 0.4984], ["H", "2a", 0.2959, 0.5616, -0.0193], ["H", "2a", 0.4743, 0.8484, 0.7847], ["H", "2a", 0.4688, 0.1484, 0.6714]], "relaxed_in": "r²SCAN+rVV10", "starting_structure": "a calculated one from the Materials Cloud three-dimensional crystals database, as copied in the data set Massive Atomic Diversity"}, "ground_state": {"method": "r²SCAN+rVV10", "program": "dft", "energy_above_hull_meV_per_atom": 211, "magnetic_order": "none"}, "notes_on_the_results": {"notes": ["The holes are so heavy that they may hop rather than move in bands, which the calculation assumes.", "The bands have a gap of 5.05 eV, against a gap of 5.06 eV without spin–orbit coupling.", "Within 0.3 eV of their top, the valence bands have maxima at a point near k = (0.21, 0, −0.26) (2 valleys) and at the zone-boundary point k = (0, 0.5, 0) (one valley, in one spin–orbit branch, 0.11 eV lower). Here k is in the reciprocal axes of the conventional cell. Valleys with a barrier of under 15 meV between them count as one. Where the coupling parts the spins, a valley that is named for a point may lie beside it.", "The highest power factor is sought among the dopings of 10¹⁷ to 10²¹ per cm³ that give the coefficient the carriers' own sign, and leave the Fermi level within 0.5 eV of the gap. At 300, 600 and 900 K it is still rising at one of those limits.", "The remaining notes are on the crystal's structure and ground state.", "The crystal's relaxation moved far from the starting structure.", "The crystal's strongest bonds, judged by their lengths, formed layers before its relaxation, and now form a three-dimensional network."]}, "run_times": {"this_property": ["r²SCAN single point (20 atoms, 48 k-points): 10 s on 4 vCPUs (AMD EPYC).", "r²SCAN single point (20 atoms, 192 k-points): 7 s on 16 vCPUs (AMD EPYC).", "r²SCAN single point with band energies (20 atoms, 48 k-points, bands at 121 k-points): 10 s on 16 vCPUs (AMD EPYC).", "r²SCAN single point with band energies, 2 runs (20 atoms, 48 k-points): 11 s (bands at 26 k-points) and 13 s (bands at 35 k-points) on 4 vCPUs (AMD EPYC).", "r²SCAN+SOC single point with band energies, 3 runs (20 atoms, 48 k-points): from 7 s (bands at 9 k-points) to 31 s (bands at 215 k-points) on 16 vCPUs (Intel Xeon), summing to 63 s.", "BoltzTraP2, band interpolation and Boltzmann transport (20 atoms, 12 bands, 257 irreducible k-points): 6 s on 4 vCPUs (AMD EPYC).", "BoltzTraP2, band interpolation and search for valleys (20 atoms, 12 bands, 257 irreducible k-points): 3 s on 4 vCPUs (AMD EPYC).", "Together these used 24 vCPU-minutes."]}}